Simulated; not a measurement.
{"what": "The least recoil energy that knocks Ga(NH₂) off a surface, as in sputtering and in the ion step of plasma atomic layer etching", "surface": "GaN(10-10), with one NH₂ on each top Ga and one H on each top N", "kick": "It's given to the group Ga(NH₂), led by its Ga, along the outward normal. All its atoms get the same velocity, whereas a real collision usually hits one. Of a recoil of the Ga alone, only 81% would be the motion of the group as a whole, so its threshold could be quite different.", "series": "Other records change the material, its ending, the modifier, its coverage, the kicked atoms or the angle.", "method": "Born–Oppenheimer molecular dynamics in plane-wave PAW DFT, with r²SCAN in VASP, a cutoff of 400 eV and no dipole correction. It has Γ alone, Gaussian smearing of 0.08 eV, whose free energy it follows, and the PAW files Ga_d, H and N.", "search": "The kicked atoms are given one common velocity, and the rest start still, at 0 K. Velocity Verlet moves them on VASP's forces, with no thermostat and a time step that keeps each move under about 0.1 Å. As bonds stretch, the electrons are solved again from spin-polarised starts, and a lower state is taken. A trial near the threshold then goes back to about where that state became the lower. The energy that it still gains is added to the outward motion of the kicked atoms and their ligands. A trial ends once the leading atom has turned back, or has come clear, with whatever it carries, by 2.5 Å more than the covalent radii's sum and at least 4 Å, or by 0.8 Å less once it's over the whole slab and pulled by under 0.2 eV/Å. One that does neither in 1.6 ps or 700 steps, or that nears the slab's next image, counts as not leaving. One that is clear counts as leaving if it has energy to spare. That is its kinetic energy along the normal, less the binding that remains and the numerical drift of the total energy, of which a hot molecule, or one with atoms that weren't kicked, is charged only its rise's share. The binding comes from the slab and the fragment calculated apart, each neutral and as it stands. Kicks are tried until one that takes it off and one that doesn't lie within 6%. That assumes that a stronger kick never does less, which can fail where the atom runs into others or can take them with it. Where that seemed likely, a weaker kick was tried too.", "limits": "This is one site and one direction, and counts only the first flight. What leaves is taken to be neutral, and the electrons stay in their lowest state that was found. Their total spin is free to change, which a real flight may be too quick for, and would then cost more. There are no vibrations, which would spread the threshold, and no spin–orbit coupling, which would lower it for a heavy open-shell atom. It isn't the ion energy at which sputtering begins, since an ion passes on only part of its energy, and that has to be turned outwards.", "check_against_measurements": "Three thresholds in r²SCAN were checked against electron-beam damage. A threshold's largest part is the energy to free an atom, which was checked by 24 elements' cohesive energies, without zero-point or spin–orbit terms. In r²SCAN those are a mean of 0.36 eV (6%) off, and the differences between elements 0.51 eV (25%), of which 94% have the right sign. The three thresholds meet the marks that were set beforehand, and those differences miss theirs, of 20%. Neither check has a surface of this sort, so it's unchecked.", "slab": "Ga₄₈H₃₆N₆₀, over 99 Å². The slab was cut from the bulk crystal, with 4 bilayers and the same ending on its back. That and the lowest 2 bilayers are held. The best arrangements from annealing with the learned potential PET-MAD-S were at most 0.01 eV lower in DFT. Its lattice is r²SCAN+rVV10's, from our DFT code. Its free atoms were relaxed in r²SCAN in VASP, to a largest force of 0.03 eV/Å.", "threshold_in_r²SCAN": {"eV": 12.3, "between_eV": [11.99, 12.65], "found": "as the middle of those two kicks, to within 2.7%", "the_Ga_leaves_just_above_it_as": "Ga(NH₂)", "ratio_to_the_frozen_removal_energy": 1.66}, "the_kicked_atoms": {"about": "In r²SCAN, before the kick. Bonds are judged by distance, up to 1.25 times the covalent radii's sum, but none is counted between a compound's cations, and only one for an H on a non-metal. Bader's charges scatter by about 0.1 e between like atoms.", "kicked_mass_Da": 85.7, "depth_of_the_Ga_under_the_highest_atom_Å": 2.47, "bonds_to_the_rest_Å": {"Ga–N": [1.96, 1.96, 1.96]}, "bonds_within_the_group_Å": {"Ga–N": [1.89], "N–H": [1.02, 1.02]}, "Bader_charges_e": {"the_kicked_Ga": 1.63, "the_whole_group": 1.06, "mean_of_the_atoms_that_hold_it": {"N": -1.58}}, "the_slab's_gap_on_these_k_points_eV": 2.62}, "frozen_removal_energy": {"about": "The energy to take the kicked atoms far away with every atom frozen, theirs and the slab's, as single points on the r²SCAN structure. The slab and the free atoms are each neutral, and each the lowest that a few starting spins led to. The other methods start from r²SCAN's electronic states, and only rVV10 has long-range dispersion. Nothing relaxes, so it's more than a desorption energy.", "eV": {"r²SCAN": 7.41, "r²SCAN+rVV10": 7.8, "PBEsol": 7.49, "RPBE": 5.83, "HSE06": 7.53}, "the_methods": "agree that it costs energy", "spread_eV": 1.97, "spread_%_of_r²SCAN's": 26.5, "moments_in_r²SCAN_μB": {"free Ga(NH₂)": 0, "the slab that is left": 2.0}}, "trials_in_r²SCAN": [{"kick_eV": 10.68, "outcome": "the Ga turned back", "after_fs": 141, "steps_calculated": 94, "highest_rise_of_the_group's_centre_Å": 2.59, "drift_of_the_total_energy_%_of_the_kick": 1.9}, {"kick_eV": 11.99, "outcome": "the Ga turned back", "after_fs": 139, "steps_calculated": 93, "highest_rise_of_the_group's_centre_Å": 2.87, "drift_of_the_total_energy_%_of_the_kick": 1.7}, {"kick_eV": 12.65, "outcome": "Ga(NH₂) leaves", "after_fs": 297, "steps_calculated": 217, "highest_rise_of_the_group's_centre_Å": 4.79, "binding_that_remains_eV": 0.1, "spare_eV": 0.13, "gained_by_changes_of_spin_state_eV": 0.01, "drift_of_the_total_energy_%_of_the_kick": 3.1}, {"kick_eV": 13.35, "outcome": "Ga(NH₂) leaves", "after_fs": 163, "steps_calculated": 111, "highest_rise_of_the_group's_centre_Å": 4.5, "kinetic_energy_along_the_normal_eV": 1.49, "binding_that_remains_eV": 0.12, "spare_eV": 1.28, "gained_by_changes_of_spin_state_eV": 0.03, "drift_of_the_total_energy_%_of_the_kick": 1.4}], "the_slowest_flight_that_left": {"about": "In r²SCAN, after the kick of 12.65 eV. The rise, the kinetic energy and the pull are along the normal, for the centre of mass of the kicked atoms with any ligands that hung on them, less any that have broken away. Their moment is that within the PAW spheres, which hold only part of it.", "columns": ["fs", "rise_Å", "kinetic_energy_eV", "the_cell's_potential_energy_eV", "pull_back_eV_per_Å", "moment_μB"], "rows": [[10.3, 0.54, 11.17, 1.38, 4.72, 0.0], [20.8, 1.03, 8.55, 3.72, 5.64, 0.0], [32.8, 1.51, 5.91, 6.12, 5.13, 0.0], [47.8, 2.0, 3.73, 7.62, 3.69, 0.0], [68.8, 2.53, 2.09, 8.92, 2.98, 0.06], [97.3, 3.02, 0.8, 8.75, 1.58, 0.43], [144.14, 3.5, 0.37, 9.3, 0.07, 0.07], [202.39, 4.0, 0.29, 9.22, -0.03, 0.0], [263.3, 4.5, 8.91, 0.02, 0.0]], "hardest_pull_eV_per_Å": 5.64, "at_a_rise_of_Å": 1.03, "as_Ga(NH₂)_comes_clear": {"angle_from_the_normal_deg": 53, "kinetic_energy_of_its_sideways_motion_eV": 0.55, "kinetic_energy_of_its_rotation_and_vibration_eV": 0.21, "kinetic_energy_of_the_slab_eV": 2.87, "largest_move_of_an_atom_of_the_slab_Å": 2.1}}, "tests_of_the_method": {"The frozen removal energy in r²SCAN on a shifted 2×2 mesh": {"eV": 7.48, "difference_eV": 0.07, "difference_%": 1.0}}, "structure": {"about": "In Å, with atoms counted from 0.", "cell": [[10.845, 0.0, 0.0], [-4.937, 9.095, 0.0], [0.0, 0.0, 28.1]], "symbols": ["Ga", "Ga", "Ga", "Ga", "Ga", "Ga", "N", "N", "N", "N", "N", "N", "Ga", "Ga", "Ga", "Ga", "Ga", "Ga", "N", "N", "N", "N", "N", "N", "Ga", "Ga", "Ga", "Ga", "Ga", "Ga", "N", "N", "N", "N", "N", "N", "Ga", "Ga", "Ga", "Ga", "Ga", "Ga", "N", "N", "N", "N", "N", "N", "Ga", "Ga", "Ga", "Ga", "Ga", "Ga", "N", "N", "N", "N", "N", "N", "Ga", "Ga", "Ga", "Ga", "Ga", "Ga", "N", "N", "N", "N", "N", "N", "Ga", "Ga", "Ga", "Ga", "Ga", "Ga", "N", "N", "N", "N", "N", "N", "Ga", "Ga", "Ga", "Ga", "Ga", "Ga", "N", "N", "N", "N", "N", "N", "N", "H", "H", "N", "H", "H", "N", "H", "H", "N", "H", "H", "N", "H", "H", "N", "H", "H", "H", "H", "H", "H", "H", "H", "N", "H", "H", "N", "H", "H", "N", "H", "H", "N", "H", "H", "N", "H", "H", "N", "H", "H", "H", "H", "H", "H", "H", "H"], "positions": [[4.186, 2.227, 4.309], [1.718, 6.775, 4.31], [6.978, 3.742, 4.309], [4.51, 8.29, 4.309], [-1.074, 5.258, 4.31], [1.394, 0.711, 4.309], [3.276, 3.966, 4.448], [0.807, 8.513, 4.448], [6.068, 5.481, 4.448], [8.537, 0.934, 4.448], [-1.985, 6.997, 4.448], [0.484, 2.45, 4.448], [4.341, 5.326, 5.312], [6.809, 0.778, 5.312], [-3.712, 6.842, 5.312], [-1.244, 2.294, 5.312], [-0.92, 8.357, 5.312], [1.548, 3.81, 5.312], [3.407, 7.013, 5.274], [5.876, 2.466, 5.274], [6.199, 8.529, 5.274], [8.668, 3.982, 5.274], [3.084, 0.95, 5.274], [0.615, 5.498, 5.275], [5.582, 3.03, 7.106], [3.113, 7.577, 7.106], [8.374, 4.546, 7.106], [5.905, 9.093, 7.105], [0.321, 6.062, 7.106], [2.79, 1.514, 7.105], [4.654, 4.746, 7.127], [7.122, 0.198, 7.128], [-3.399, 6.261, 7.127], [-0.93, 1.714, 7.127], [-0.607, 7.777, 7.128], [1.862, 3.23, 7.127], [5.744, 6.064, 8.048], [8.213, 1.517, 8.047], [-2.309, 7.58, 8.048], [0.16, 3.033, 8.048], [5.421, 0.001, 8.048], [2.952, 4.549, 8.048], [4.813, 7.777, 8.031], [7.282, 3.229, 8.032], [1.697, 0.198, 8.031], [-0.771, 4.745, 8.031], [4.49, 1.714, 8.031], [2.021, 6.261, 8.031], [6.976, 3.786, 9.875], [4.508, 8.334, 9.874], [-1.077, 5.302, 9.874], [1.392, 0.755, 9.874], [1.716, 6.818, 9.874], [4.184, 2.27, 9.874], [6.045, 5.502, 9.888], [8.514, 0.955, 9.888], [-2.008, 7.018, 9.888], [0.461, 2.47, 9.888], [0.784, 8.534, 9.888], [3.253, 3.986, 9.888], [7.141, 6.813, 10.826], [9.609, 2.266, 10.826], [-0.912, 8.329, 10.826], [1.556, 3.781, 10.826], [6.817, 0.75, 10.826], [4.349, 5.297, 10.826], [-4.636, 8.532, 10.806], [-2.168, 3.985, 10.807], [3.093, 0.953, 10.806], [0.624, 5.501, 10.806], [5.885, 2.469, 10.806], [3.417, 7.016, 10.807], [-2.477, 4.565, 12.631], [-0.009, 0.017, 12.631], [0.315, 6.08, 12.631], [2.784, 1.533, 12.631], [3.107, 7.596, 12.631], [5.576, 3.049, 12.631], [7.437, 6.263, 12.663], [9.905, 1.715, 12.663], [-0.616, 7.778, 12.663], [1.852, 3.231, 12.663], [7.113, 0.199, 12.663], [4.644, 4.747, 12.663], [-2.301, 7.547, 13.637], [0.167, 3.0, 13.637], [0.491, 9.063, 13.638], [2.96, 4.516, 13.637], [8.22, 1.484, 13.637], [5.752, 6.031, 13.637], [1.715, 0.179, 13.521], [-0.754, 4.726, 13.522], [4.507, 1.694, 13.522], [2.038, 6.242, 13.522], [7.299, 3.21, 13.522], [4.831, 7.758, 13.522], [-1.998, 6.887, 15.384], [-2.03, 7.6, 16.11], [-2.716, 6.2, 15.626], [0.471, 2.339, 15.384], [0.44, 3.053, 16.11], [-0.248, 1.653, 15.627], [0.795, 8.401, 15.384], [5.704, 0.018, 16.111], [0.077, 7.716, 15.627], [3.264, 3.854, 15.384], [2.546, 3.168, 15.627], [3.235, 4.567, 16.11], [8.525, 0.824, 15.384], [8.491, 1.537, 16.11], [7.807, 0.136, 15.626], [6.056, 5.371, 15.384], [6.023, 6.084, 16.111], [5.338, 4.684, 15.626], [1.529, 0.56, 14.459], [-0.939, 5.107, 14.459], [4.321, 2.076, 14.459], [1.852, 6.623, 14.459], [7.113, 3.59, 14.459], [4.645, 8.138, 14.459], [4.237, 1.899, 2.471], [4.947, 2.454, 2.001], [4.32, 0.944, 2.148], [1.769, 6.446, 2.472], [2.476, 7.002, 2.0], [1.854, 5.49, 2.149], [7.03, 3.414, 2.471], [7.739, 3.969, 2.0], [7.113, 2.458, 2.148], [4.561, 7.962, 2.471], [5.27, 8.517, 2.001], [4.644, 7.007, 2.148], [-1.023, 4.93, 2.472], [-0.313, 5.485, 2.001], [-0.94, 3.975, 2.149], [1.445, 0.383, 2.471], [2.153, 0.94, 2.0], [-3.407, 8.523, 2.148], [3.125, 4.248, 3.479], [0.656, 8.796, 3.479], [5.918, 5.764, 3.479], [8.385, 1.216, 3.479], [-2.136, 7.279, 3.479], [0.332, 2.733, 3.479]], "held_atoms": [0, 1, 2, 3, 4, 5, 6, 7, 8, 9, 10, 11, 12, 13, 14, 15, 16, 17, 18, 19, 20, 21, 22, 23, 24, 25, 26, 27, 28, 29, 30, 31, 32, 33, 34, 35, 36, 37, 38, 39, 40, 41, 42, 43, 44, 45, 46, 47, 120, 121, 122, 123, 124, 125, 126, 127, 128, 129, 130, 131, 132, 133, 134, 135, 136, 137, 138, 139, 140, 141, 142, 143], "kicked_atoms": [84, 96, 97, 98], "direction_of_the_kick": [0, 0, 1], "moves_of_over_0.2_Å_by_the_end_of_the_trial_at_12.65_eV": {"Ga 84": [-1.67, 2.8, 5.11], "Ga 85": [0.04, -0.07, -0.2], "N 90": [-0.14, 0.17, 0.16], "N 96": [-1.06, 1.74, 3.47], "H 97": [-1.5, 0.14, 2.56], "H 98": [0.36, 2.23, 3.95], "N 99": [0.08, 0.33, -0.07], "H 100": [-0.59, -0.23, -0.08], "H 101": [1.45, 0.3, -0.03], "H 103": [-0.66, -1.01, -0.26], "H 104": [1.51, 1.01, 0.31], "N 105": [-0.04, -0.14, -0.14], "H 106": [-0.27, 0.33, -0.07], "H 107": [0.38, -0.23, -0.16], "N 108": [0.35, 0.27, -0.11], "H 109": [1.39, -0.34, -0.8], "H 110": [0.69, 1.54, 0.39], "H 112": [0.12, -1.55, -0.62], "H 113": [1.65, 1.3, 0.0], "H 114": [0.51, -0.97, -0.25], "H 115": [0.1, -0.21, -0.07]}}, "run_times": ["r²SCAN relaxation in VASP (144 atoms): 846 s on 32 vCPUs (Intel Xeon).", "single point in VASP (r²SCAN), 6 runs (140 to 144 atoms): 130 to 1,366 s each on 32 vCPUs (AMD EPYC, Intel Xeon).", "single points of a free atom or molecule in VASP, in several spin states (r²SCAN), 3 runs (4 atoms): 58 to 95 s each on 16 vCPUs (AMD EPYC).", "a leg of a r²SCAN trajectory in VASP, 15 runs (144 atoms): 1,247 to 7,430 s each on 32 vCPUs (AMD EPYC, Intel Xeon).", "single points in VASP (r²SCAN, r²SCAN+rVV10, PBEsol, RPBE), 2 runs (140 to 144 atoms): 261 to 639 s each on 32 vCPUs (AMD EPYC).", "single points of a free atom or molecule in VASP, in several spin states (r²SCAN, r²SCAN+rVV10, PBEsol, RPBE) (4 atoms): 96 s on 16 vCPUs (AMD EPYC).", "r²SCAN single point in VASP, with Bader's charges by critic2 (144 atoms): 120 s on 32 vCPUs (AMD EPYC).", "single points in VASP (r²SCAN, HSE06), 2 runs (140 to 144 atoms): 1,090 to 2,207 s each on 32 vCPUs (Intel Xeon).", "single points of a free atom or molecule in VASP, in several spin states (r²SCAN, HSE06) (4 atoms): 131 s on 16 vCPUs (AMD EPYC)."]}